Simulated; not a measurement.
{"formula": "Cu4Zn4Ga", "space_group": "I4/mmm", "property": "electric field gradients and quadrupole couplings", "method": {"name": "r²SCAN", "program": "dft", "known_error": "In our tests on 74 crystals, 83 quadrupole couplings of various elements lay typically 10% from the measured ones, and within 25% four times in five, though small ones can be far off."}, "notes": ["The gradients are for atoms at rest. Vzz is the tensor's principal value of largest size. A coupling is the size of eQVzz/h, for the isotope's tabulated quadrupole moment Q (Stone, IAEA, INDC(NDS)-0833, 2021)."], "caution": "Some of these results are doubtful; see the notes after them.", "structure": {"cell": {"a": 7.827, "c": 3.764}, "sites": [["Cu", "8i", 0.3357, 0, 0], ["Zn", "8h", 0.3297, 0.3297, 0], ["Ga", "2a", 0, 0, 0]], "relaxed_in": "r²SCAN", "starting_structure": "a calculated one from the Alexandria database"}, "values": {"sites": {"Cu": {"Vzz_1e21_V_per_m2": -0.72, "asymmetry": 0.9, "Vzz_axis": "along c", "isotope": "63Cu", "quadrupole_coupling_size_MHz": 3.82, "highest_NQR_line_MHz": 2.16}, "Zn": {"Vzz_1e21_V_per_m2": -1.06, "asymmetry": 0.84, "isotope": "67Zn", "quadrupole_coupling_size_MHz": 3.14, "highest_NQR_line_MHz": 0.853}, "Ga": {"Vzz_1e21_V_per_m2": 0.48, "asymmetry": 0.0, "isotope": "69Ga", "quadrupole_coupling_size_MHz": 1.99, "highest_NQR_line_MHz": 0.993}}}, "ground_state": {"method": "r²SCAN", "program": "dft", "energy_above_hull_meV_per_atom": 72, "magnetic_order": "none"}, "notes_on_the_results": {"notes": ["At Cu, a coarser mesh of k-points changes the gradient by 6%.", "By Löwdin's projections, Cu's d orbitals hold 9.80 electrons, and dxy + dx²−y² − (dxz + dyz)/2 − dz² is −0.01, with z along the axis of Vzz. These counts move charge from anions to cations, so they compare only between sites with like neighbours, and to about 0.03 electron. A positive imbalance makes Vzz more positive, but uneven p orbitals, which aren't counted, often outweigh it.", "At Zn and Ga, a coarser mesh of k-points may change the gradient by up to a quarter, or by 0.04 × 10²¹ V/m² where it is small.", "Where the asymmetry is near 1, Vzz's sign and axis say little."]}, "run_times": {"this_property": ["r²SCAN single point with electric field gradients (9 atoms, 3,993 k-points): 42 s on 16 vCPUs (Intel Xeon).", "r²SCAN single point with electric field gradients (9 atoms, 1,536 k-points): 72 s on 4 vCPUs (Intel Xeon).", "r²SCAN single point (9 atoms, 1,029 k-points): 56 s on 4 vCPUs (Intel Xeon).", "Together these used 20 vCPU-minutes."]}}